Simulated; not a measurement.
{"series": "TiBr4* + AlCl2* → AlBrCl2* + TiBr3*, on the clean faces of conductors", "what_changes": "the face", "about": "These values are gathered from the members' own records, and the series may have further members that aren't given here. A pair of members is compared in the methods that have both. The methods disagree on it if two put it in opposite orders, each by more than any stated margin, and it's otherwise too close to tell if one is within that margin. Signs are counted likewise. A percentage is null where the mean size is within the margin. Agreement between methods doesn't show that they're right.", "quantities": [{"quantity": "the reaction's energy, in eV", "methods_and_checks": ["Plane-wave PAW DFT. rev-vdW-DF2 made the structures and vibrations, from starts that learned potentials proposed, and r²SCAN+rVV10, optB88-vdW and RPBE are single points on those structures. optB88-vdW is close kin to rev-vdW-DF2, so their agreement shows little, and RPBE has no dispersion, so it binds large fragments too weakly. A star marks what is adsorbed. Each fragment is alone in its cell on a clean face, where a film that grows is crowded and rough. Energies are electronic, with no zero-point energy unless they say so. Against 9 binding energies of H, O and small molecules on Ru, Rh and Ir, derived from measurements, the mean absolute error was 0.33 eV (29% of the mean size) in rev-vdW-DF2, 0.49 (43%) in r²SCAN+rVV10, 0.33 (29%) in optB88-vdW and 0.29 (25%) in RPBE. In rev-vdW-DF2, all of them were too strong. RPBE's error is mostly that of NH₃ and two alkanes, which it binds too weakly or not at all. In rev-vdW-DF2, 7 differences between them of over 0.2 eV (0.61 on average) were 25% off, and 100% had the right sign. So rev-vdW-DF2 missed our pass mark (0.2 eV and 25%, with differences under 50% off and 85% right in sign). Trends between faces are barely tested. No measured case had a halogen, a precursor or a large ligand, or was on Mo or a compound. In all 26 whole reactions that were checked against tabulated enthalpies (of metal halides, carbonyls and RuO₄), all four methods put the way from the gaseous precursor to the film too far uphill, by a mean 1.6 to 1.9 eV a molecule (47% to 57% of the mean size). Their spread doesn't show this error, and how it's shared among the steps is unknown."], "members": [{"member": "Al₃Ti(110)", "note": "TiBr4* has a moment in r²SCAN+rVV10 that differs from rev-vdW-DF2's by over 2 μB, so that energy may include the slab's own magnetism. TiBr4* had the program's warning on its electronic state: unconfirmed state. TiBr3* has a moment in r²SCAN+rVV10 that differs from rev-vdW-DF2's by over 2 μB, so that energy may include the slab's own magnetism. TiBr3* had the program's warning on its electronic state: unconfirmed state.", "rev-vdW-DF2": 0.05, "r²SCAN+rVV10": -0.03, "optB88-vdW": 0.03, "RPBE": -0.04}, {"member": "γ-TiAl(110)", "note": "TiBr3* has a moment, but r²SCAN+rVV10 would make the whole slab a magnet. So that method ran without spin, and its energy includes rev-vdW-DF2's change with spin, of -0.00 eV. TiBr3* has a moment in RPBE that differs from rev-vdW-DF2's by over 2 μB, so that energy may include the slab's own magnetism.", "rev-vdW-DF2": 0.17, "r²SCAN+rVV10": 0.2, "optB88-vdW": 0.15, "RPBE": 0.05}], "agreement": {"margin": 0.05, "all methods but RPBE": {"on_each_member's_sign": {"agree": 1, "disagree": 0, "too_close_to_tell": 1}, "on_each_pair's_order": {"agree": 1, "disagree": 0}}, "all methods": {"on_each_member's_sign": {"agree": 0, "disagree": 0, "too_close_to_tell": 2}, "on_each_pair's_order": {"agree": 1, "disagree": 0}}, "r²SCAN+rVV10 against rev-vdW-DF2": {"on_each_member's_sign": {"agree": 1, "disagree": 0, "too_close_to_tell": 1}, "on_each_pair's_order": {"agree": 1, "disagree": 0}, "mean_difference": -0.025, "mean_absolute_difference_as_percent_of_the_mean_size": 50.0, "mean_absolute_difference_in_changes_between_members_as_percent_of_their_mean_size": 91.7}, "optB88-vdW against rev-vdW-DF2": {"on_each_member's_sign": {"agree": 1, "disagree": 0, "too_close_to_tell": 1}, "on_each_pair's_order": {"agree": 1, "disagree": 0}, "mean_difference": -0.02, "mean_absolute_difference_as_percent_of_the_mean_size": 18.2, "mean_absolute_difference_in_changes_between_members_as_percent_of_their_mean_size": 0.0}, "RPBE against rev-vdW-DF2": {"on_each_member's_sign": {"agree": 0, "disagree": 0, "too_close_to_tell": 2}, "on_each_pair's_order": {"agree": 1, "disagree": 0}, "mean_difference": -0.105, "mean_absolute_difference_as_percent_of_the_mean_size": 95.5, "mean_absolute_difference_in_changes_between_members_as_percent_of_their_mean_size": 25.0}}}, {"quantity": "the barrier, as the rise from the reactants to the highest of them, the top and the products, in eV", "methods_and_checks": ["Plane-wave PAW DFT. rev-vdW-DF2 made the structures and vibrations, from starts that learned potentials proposed, and r²SCAN+rVV10, optB88-vdW and RPBE are single points on those structures. optB88-vdW is close kin to rev-vdW-DF2, so their agreement shows little, and RPBE has no dispersion, so it binds large fragments too weakly. A star marks what is adsorbed. Each fragment is alone in its cell on a clean face, where a film that grows is crowded and rough. Energies are electronic, with no zero-point energy unless they say so. Against 15 barriers of small molecules on Ru, Rh, Ir and NiAl, derived from measurements (three are those of functionals that match molecular beams, one of them RPBE), the mean absolute error was 0.41 eV (46% of the mean size) in rev-vdW-DF2, 0.50 (55%) in r²SCAN+rVV10, 0.35 (39%) in optB88-vdW and 0.16 (18%) in RPBE. On average rev-vdW-DF2 put the 7 from the gas 0.56 eV (77%) too low, the 5 splittings on the surface 0.29 eV (31%) too low and the 3 recombinations 0.28 eV (22%) too high. In rev-vdW-DF2, 29 differences between them of over 0.2 eV (0.87 on average) were 58% off, and 86% had the right sign. So rev-vdW-DF2 missed our pass mark (0.2 eV and 25%, with differences under 50% off and 85% right in sign). RPBE met it. Trends between faces are barely tested. No measured case had a halogen, a precursor or a large ligand, or was on Mo or a silicide. In all 26 whole reactions that were checked against tabulated enthalpies (of metal halides, carbonyls and RuO₄), all four methods put the way from the gaseous precursor to the film too far uphill, by a mean 1.6 to 1.9 eV a molecule (47% to 57% of the mean size). Their spread doesn't show this error, and how it's shared among the steps is unknown."], "members": [{"member": "Al₃Ti(110)", "note": "TiBr4* has a moment in r²SCAN+rVV10 that differs from rev-vdW-DF2's by over 2 μB, so that energy may include the slab's own magnetism. TiBr4* had the program's warning on its electronic state: unconfirmed state. TiBr3* has a moment in r²SCAN+rVV10 that differs from rev-vdW-DF2's by over 2 μB, so that energy may include the slab's own magnetism. TiBr3* had the program's warning on its electronic state: unconfirmed state. The top has a moment in r²SCAN+rVV10 that differs from rev-vdW-DF2's by over 2 μB, so that energy may include the slab's own magnetism.", "rev-vdW-DF2": 0.25, "r²SCAN+rVV10": 0.22, "optB88-vdW": 0.24, "RPBE": 0.35}, {"member": "γ-TiAl(110)", "note": "TiBr3* has a moment, but r²SCAN+rVV10 would make the whole slab a magnet. So that method ran without spin, and its energy includes rev-vdW-DF2's change with spin, of -0.00 eV. TiBr3* has a moment in RPBE that differs from rev-vdW-DF2's by over 2 μB, so that energy may include the slab's own magnetism.", "rev-vdW-DF2": 0.34, "r²SCAN+rVV10": 0.36, "optB88-vdW": 0.35, "RPBE": 0.51}], "agreement": {"margin": 0.05, "all methods but RPBE": {"on_each_member's_sign": {"agree": 2, "disagree": 0}, "on_each_pair's_order": {"agree": 1, "disagree": 0}}, "all methods": {"on_each_member's_sign": {"agree": 2, "disagree": 0}, "on_each_pair's_order": {"agree": 1, "disagree": 0}}, "r²SCAN+rVV10 against rev-vdW-DF2": {"on_each_member's_sign": {"agree": 2, "disagree": 0}, "on_each_pair's_order": {"agree": 1, "disagree": 0}, "mean_difference": -0.005, "mean_absolute_difference_as_percent_of_the_mean_size": 8.5, "mean_absolute_difference_in_changes_between_members_as_percent_of_their_mean_size": 55.6}, "optB88-vdW against rev-vdW-DF2": {"on_each_member's_sign": {"agree": 2, "disagree": 0}, "on_each_pair's_order": {"agree": 1, "disagree": 0}, "mean_difference": 0.0, "mean_absolute_difference_as_percent_of_the_mean_size": 3.4, "mean_absolute_difference_in_changes_between_members_as_percent_of_their_mean_size": 22.2}, "RPBE against rev-vdW-DF2": {"on_each_member's_sign": {"agree": 2, "disagree": 0}, "on_each_pair's_order": {"agree": 1, "disagree": 0}, "mean_difference": 0.135, "mean_absolute_difference_as_percent_of_the_mean_size": 45.8, "mean_absolute_difference_in_changes_between_members_as_percent_of_their_mean_size": 77.8}}}]}